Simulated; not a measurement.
{"formula": "Y3Co6Al2", "space_group": "Im-3m", "property": "relaxed structure and formation energy", "method": {"name": "r²SCAN", "program": "dft", "known_error": "On magnetic metals in our tests, it missed measured formation enthalpies by 0.08 eV per atom and volumes by 2% on average. Its competing phases and elements may have used any of our builds. Put on one zero, their energies agreed within 0.13 meV per atom in nine of ten, but about one magnetic run in fifty ended in another state."}, "notes": ["A learned potential took the relaxation's first steps, and DFT finished it. No distortion of lower symmetry was looked for, except any that an order of spins or orbitals brings, so the crystal may be unstable against one.", "The hull is built from a list of measured and predicted phases of these elements, in the same method. Most of those were relaxed by a learned potential and then loosely by DFT, which in a few left the potential's cell as it was.", "In our tests the cohesive energies of 22 transition metals missed by 0.4 eV per atom on average, and a compound carries its elements' errors in proportion.", "The states at the Fermi level are averaged over about 0.1 eV.", "The formation energy is relative to hcp Y (ferromagnetic in r²SCAN, unlike the real metal; the moments lower that metal by about 40 meV per Y atom), ferromagnetic fcc Co (lower in r²SCAN than its usual form) and fcc Al.", "Our list of phases has no other structure of this formula, so none was compared.", "r²SCAN puts the magnetic metals Cr, Fe and Co too low in energy beside many of their compounds, so one that has been made can seem unstable, most of all where that element is among its competing phases. In our tests, the formation energies of CoSb, Co₂P, Zr₂Co, HfCo₂, FeGe, FeSi and Cr₃Si lay about 0.1 to 0.2 eV per atom above measured ones, but those of Pt's alloys with Cr or Fe (CrPt₃, FePt, FePt₃ and Fe₃Pt) lay about as far below.", "r²SCAN can give a metal moments that are too large, or that the real one lacks, and can choose the wrong order."], "values": {"formation_energy_eV_per_atom": -0.251, "energy_above_hull_meV_per_atom": 26, "cohesive_energy_eV_per_atom": 4.61, "band_gap_eV": 0.0, "states_at_fermi_level_per_eV_per_atom": 0.82, "unenhanced_sommerfeld_coefficient_mJ_per_K2_per_mol_of_atoms": 1.93, "density_g_per_cm3": 6.33, "volume_Å3_per_atom": 16.08, "magnetic_order": "ferromagnetic", "kind_of_order_is_decided_in_this_method": true, "net_moment_μB_per_formula_unit": 6.65, "dimensions_of_bonding": 3, "is_polar": false, "nearest_neighbours_Å": {"Co–Al": 2.48, "Y–Co": 2.78}, "neighbours": {"Y": "8 Co (4 at 2.78 and 4 at 3.04 Å), 4 Al at 3.17 Å and 4 Y at 3.64 Å", "Co": "2 Al at 2.48 Å, 6 Co (4 at 2.57 and 2 at 2.90 Å) and 4 Y (2 at 2.78 and 2 at 3.04 Å)", "Al": "6 Co at 2.48 Å and 6 Y at 3.17 Å [icosahedron]"}, "lowest_mixture_of_other_formulas": [{"formula": "Y3Co8", "space_group": "Im-3m", "share_of_atoms": 0.525, "formation_energy_eV_per_atom": -0.14, "structure_is_by_analogy": true}, {"formula": "Y7Co6Al7", "space_group": "P4/mbm", "share_of_atoms": 0.37, "formation_energy_eV_per_atom": -0.397, "structure_is_by_analogy": true}, {"formula": "CoAl", "space_group": "Pm-3m", "share_of_atoms": 0.105, "formation_energy_eV_per_atom": -0.537, "structure_is_from": "the Materials Project"}], "energy_above_that_mixture_meV_per_atom": 26}, "structure": {"cell": {"a": 8.911}, "sites": [["Y", "12e", 0.2885, 0, 0], ["Co", "24h", 0, 0.3374, 0.3374], ["Al", "8c", 0.25, 0.25, 0.25]], "relaxed_in": "r²SCAN", "before_relaxation": {"source": "a guess, made by putting other elements into another crystal's structure, and relaxing or resizing it with learned potentials", "space_group": "Im-3m", "cell": {"a": 8.932}, "sites": [["Y", "12e", 0.2876, 0, 0], ["Co", "24h", 0, 0.3374, 0.3374], ["Al", "8c", 0.25, 0.25, 0.25]]}}, "notes_on_the_results": {"notes": ["The relaxed crystal is itself among the listed phases, one built by analogy with a form of Y₃Ni₆Al₂."]}, "run_times": {"relaxation_and_ground_state": ["The learned potential PET-OMat, first guess at the structure, which DFT may not use (22 atoms): 9 s on 4 vCPUs (AMD EPYC).", "r²SCAN single point, 3 runs (22 atoms): from 17 s (5×5×5 k-mesh, light settings) to 47 s (5×5×5 k-mesh, spin-polarised, light settings) on 4 vCPUs (Intel Xeon), summing to 82 s.", "r²SCAN single point, 16 runs (spin-polarised): from 7 s (22 atoms, 6×6×6 k-mesh, light settings) to 4.6 min (88 atoms, 64 k-points) on 16 vCPUs, summing to 29 min.", "r²SCAN relaxation, 5 runs (spin-polarised): from 13 s (22 atoms, 5×5×5 k-mesh, 7 steps) to 3.5 min (88 atoms, 30 k-points, 5 steps) on 16 vCPUs, summing to 12 min.", "r²SCAN single point (44 atoms, 108 k-points, spin-polarised, light settings): 78 s on 16 vCPUs (Intel Xeon).", "r²SCAN single point with band energies (22 atoms, 7×7×7 k-mesh, bands at 47 k-points, spin-polarised): 39 s on 16 vCPUs (Intel Xeon).", "Together these used 12 vCPU-hours."]}}